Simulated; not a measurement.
{"formula": "Mn2O(PO4)", "space_group": "Pnma", "property": "refractive index and optical absorption", "method": {"name": "r²SCAN+U by independent particles, moved to HSE06's gap, without excitons, local fields, phonons or spin–orbit coupling", "program": "dft", "known_error": "We have no test on magnets, and in our tests on 54 other crystals with direct gaps over 1.2 eV, it missed the refractive index measured below the gap by 3% on average."}, "notes": ["The onsets share the error of HSE06's gap. In our tests on 44 magnetic insulators of 3d metals, HSE06 missed the measured gap, mostly an edge of absorption, by 0.7 eV on average, and was usually too wide.", "Coordinates of k are in the reciprocal axes of the conventional cell.", "The remaining notes are on the crystal's structure and ground state.", "In our tests on oxides, the gap in r²SCAN with a U missed measured ones by 0.5 eV on average, and was about as often too wide as too narrow.", "r²SCAN+U can choose the wrong magnetic order, or give one to a crystal that really has none."], "caution": "Some of these results are doubtful; see the notes after them.", "structure": {"cell": {"a": 7.651, "b": 6.343, "c": 7.815}, "sites": [["Mn", "4a", 0, 0, 0], ["Mn", "4c", 0.1436, 0.25, 0.3234], ["P", "4c", 0.3647, 0.25, 0.8336], ["O", "4c", 0.0195, 0.25, 0.5483], ["O", "4c", 0.1906, 0.25, 0.9306], ["O", "4c", 0.408, 0.25, 0.391], ["O", "8d", 0.1322, 0.5519, 0.2154]], "relaxed_in": "r²SCAN+U (U = 1.7 eV on Mn)", "starting_structure": "a calculated one from the Materials Project"}, "values": {"refractive_index_at_long_wavelengths": 1.94, "electronic_permittivity": 3.78, "refractive_index_at_589_nm": 2.17, "refractive_index_at_589_nm_by_polarisation": {"along a": 2.15, "along b": 2.24, "along c": 2.11}, "birefringence_at_long_wavelengths": 0.137, "birefringence_at_589_nm": 0.133, "abbe_number": null, "onset_of_direct_absorption_at_1_per_μm_eV": 2.17, "onset_above_band_gap_eV": 0.11, "onset_of_direct_absorption_at_10_per_μm_eV": 2.67, "direct_absorption_at_589_nm_per_μm": 0.33, "efficiency_of_an_ideal_solar_cell_0.5_μm_thick_by_direct_absorption_percent": 17.9}, "ground_state": {"method": "r²SCAN+U", "program": "dft", "energy_above_hull_meV_per_atom": 1, "magnetic_order": "ferromagnetic", "kind_of_order_is_decided_in_this_method": false}, "notes_on_the_results": {"notes": ["Every transition is moved up by 1.22 eV, which makes the least direct gap 2.08 eV, as in HSE06. The band gap in HSE06 is 2.05 eV, and without phonons nothing is absorbed between the two.", "The transition across r²SCAN+U's least direct gap, at the zone-boundary point k = (0, 0.5, 0.5), is weak: its Kane energy 2|p|²/m is 0.02 eV, as a mean over polarisations (0.05 along a, 0.00 along b and 0.00 along c). Several states lie at each end, and the Kane energy is summed over those at one end. The first transition at that point whose mean Kane energy is 1 eV or more lies 0.61 eV higher.", "Some polarisation reaches 1 per μm at 2.12 eV, and at 2.50 eV all of them do, a spread of 0.39 eV. By axis, it is first reached at 2.12 eV along a, 2.50 eV along b and 2.41 eV along c.", "Up to 9 eV, the mean ε₂, smoothed, has 5 peaks, of which the lowest in energy and the most prominent are 2.8 at 2.8 eV, 1.7 at 4.0 eV, 1.4 at 6.5 eV and 2.8 at 8.4 eV.", "Light of 589 nm lies above the direct gap, so the index there is the real part of a complex one, which we haven't tested and which can change fast with the wavelength. The mean index rises by 0.2230 from 656 to 486 nm, for an Abbe number of 5.3, which doesn't count, since the crystal absorbs at or near those wavelengths.", "Sunlight (AM1.5G) offers 13.4 mA/cm² above the band gap of 2.05 eV, of which a film 500 nm thick on a mirror, with no reflection at its front, absorbs 11.1. With only the radiative loss of a perfect absorber with that gap, a film's efficiency would be 17.9%. That is as uncertain as the absorption near the edge.", "The shift exceeds the gap that it corrects, so the strength of the absorption near the edge is uncertain. Where that absorption is strong, the index is uncertain too, even at long wavelengths. In a magnet one shift for all transitions is crude, and those within an ion's own shell, which colour many such crystals, are missing.", "The remaining notes are on the crystal's structure and ground state.", "The magnetic order is undecided, since the lowest states are too close to rank with confidence.", "The gap depends on the order: in r²SCAN+U and on the same k-points, another state, with a net moment of 4.0 μB per formula unit, has a gap that is 0.35 eV wider."]}, "run_times": {"this_property": ["HSE06 single point with band energies (32 atoms, 24 k-points, bands at 8 k-points, spin-polarised): 1.7 min on 16 vCPUs (AMD EPYC).", "r²SCAN+U single point with independent-particle optics, 2 runs (32 atoms, 96 k-points, spin-polarised): 84 s (1 k-point for the optics, 80 empty bands) and 22 min (126 empty bands) on 16 vCPUs (AMD EPYC).", "Together these used 6.8 vCPU-hours."]}}